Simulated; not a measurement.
{"title": "A matched pair for the selective deposition of Mo: MoCl₅, with BuSH as the inhibitor, on Mo(110) and on chlorinated cristobalite", "precursor": "MoCl₅ [molybdenum pentachloride]", "inhibitor": "BuSH [butanethiol]", "co-reactant": "H₂ [hydrogen]", "series": ["Selective deposition: MoCl₅ [molybdenum pentachloride], after BuSH [butanethiol], on two surfaces. The first is bare Mo(110), and the second is each member in turn"], "method": "Plane-wave PAW DFT, on periodic slabs. Learned potentials quenched any glass and proposed the poses and paths, and r²SCAN+rVV10 refined the lowest, so it gives the structures, bond lengths and charges. The other functionals' energies are single points on those structures, with hybrids only where the slab has a gap. A lower pose or path may exist, and only a few sorts of first reaction were searched. On a layer those were up to three sorts at what is left of the surface, and one attack on the inhibitor.", "known_errors": "Such calculations failed our test of whether they predict a measured selectivity. A kinetic rule, which we fixed beforehand, turned their energies into a call of growth on one surface, on the other, or with no selectivity. It was right for 22 of 50 published cases (44%), where always saying “no selectivity” is right for 25. Of the 25 selective cases it got 6 and had 3 backwards, and it called 9 of the other 25 selective. Where all the functionals agreed it was right for 19 of 38. On 24 further cases it got 11, as does that same guess. This tests the slabs, the energies and that rule together, and says nothing of any one energy's accuracy. The simpler comparisons of rates that are given here weren't tested themselves, and neither they nor the methods' agreement should be read as a forecast of whether or where a film grows. Each surface is one small, ideal patch, which is taken to stay as it is. A rate is that of the most reactive site that was found, however scarce, so a face with few such sites can seem as reactive as one with many. Steps, grain boundaries, dirt, later reactions, the precursor's decomposition in the gas and the growth of nuclei are left out, so a ratio of first steps' rates isn't a film's selectivity. This method's transition states missed our check against measurements: r²SCAN+rVV10 put 18 of 19, mostly of small molecules on silicon and metals, lower against the gas than experiments do, and was off by 0.38 eV on average (76% of their mean size, or 3.7 decades in a rate at 250 °C), and rev-vdW-DF2 by 0.30 eV (59%). A second check judged r²SCAN+rVV10's mean errors by pass marks that we fixed beforehand. Its measurements are mostly of small molecules, and its desorptions mostly of weakly bound ones, near 200 K. The 55 free-energy barriers to desorption from metals were 22% off, mostly too high, which passes, but is no better than guessing one value for all (rev-vdW-DF2 was 30% off, mostly too low, and misses). Without Au and Ag r²SCAN+rVV10's error is 32%, which would miss. The 31 on bare oxides and graphite were 18% off, which passes (rev-vdW-DF2 was 29% off, and misses). The 20 prefactors of desorption were 1.5 decades off, mostly too high, which only just passes, but is no better than guessing one value for all. The 16 free-energy barriers to a first reaction on metals were 26% off, mostly too low, which misses (rev-vdW-DF2 was 26% off, mostly too low, and misses). The 14 free-energy barriers to a layer's decomposition on metals were 51% off, mostly too high, which misses, and is no better than guessing one value for all (rev-vdW-DF2 was 50% off, and misses). The worst was four times too high, in a perfect layer that left its fragments no free site, and 3 more layers gave no value. The 10 chances that a precursor reacts at a collision were 4.2 decades off, too high in 8, which misses, and is no better than guessing one value for all (rev-vdW-DF2 was 4.0 decades off, too high in 8, and misses). About half of those references are our estimates from the dose that saturates a face, whereas the calculation is for its best site. The 12 chances that H₂ or CH₄ reacts at a collision with a metal were 1.6 decades off, too high in 12, which passes (rev-vdW-DF2 was 1.0 decades off, too high in 10, and passes). The 43 full layers' densities were 27% off, which misses. On metals the outcome was right for 42 of 43 molecules that react on heating, and 18 of 27 that leave whole, which misses. Another 5 of its slowest cases hadn't ended. No rate was checked for a precursor of Mo, Ru or Hf, on a native oxide, or for any precursor on a layer.", "definitions": "Energies are electronic ones, in eV, with no zero-point term. A binding energy, a top and a reaction energy count from the surface and the molecule apart, and are negative where they lie lower. A reaction's top is its highest saddle, or what stands in for one, and its products may lie higher still. Its barrier is that top above the whole molecule's bound state, as it's given. No barrier was searched between that state and the gas or a path's start, so the desorption barrier is taken as the binding's size. A reaction's values are those of the site where its path was followed, and its product may lie lower at another. A table of the fastest reaction's rates takes each method's own fastest at each temperature. But on a layer each reaction's way in from the gas was followed too, and gives the top where it's the harder step. A layer's loss counts from the intact layer, with any co-reactant apart. It's that of one of the better-held molecules, so a weaker one may go sooner, and the last ones later. A method that has no value for it is given r²SCAN+rVV10's in the fates. Those and the uptakes are a freshly dosed layer's, before any co-reactant. A star marks what is bound to the surface, and ·H a molecule or ligand that has taken up a hydrogen.", "rates": {"about": "Rates are by transition-state theory, from each named method's energies on r²SCAN+rVV10's structures, with a value for each temperature. The spread is the range of the methods' logarithms. rev-vdW-DF2 and optB88-vdW are close kin, so their agreement shows little. Gases are ideal, with their translation, rigid rotation, symmetry number and spin. Calculated vibrations are r²SCAN+rVV10's harmonic ones, of the whole molecule and of the surface's light atoms that it engages. A small imaginary one counts as real, and any under 50 cm⁻¹ is raised to that. Vibrations from the clean face are r²SCAN+rVV10's harmonic ones for the same sort of state without the inhibitor, so they leave out any entropy that crowding takes. Estimated vibrations come from a rule of ours, which turns a gas's rigid motions into soft vibrations and is fitted to calculated ones, so their prefactors are only typical ones. On 919 calculated states, most of them outside that fit, it misses the free energy's thermal part by 12% on average (about 13-fold in a rate at 280 °C), and by far more with bulky ligands, so it's shifted to match a like calculated state where there is one. Every site is taken to cover 0.2 nm², to match the calculated one, to ignore its neighbours and to trap each molecule that strikes it while it's empty. Desorption follows from that by detailed balance. “At once” marks a constant over kT/h, about 10¹³ s⁻¹, where this theory fails and no spread is given. A reaction's rate is how fast an unreacted site is converted for good, if that were its only reaction. A product can fall back until its by-product leaves, or until a further step uses it up, which is assumed to take a second. Only the time that a site spends unreacted is counted, unless a reaction's note says otherwise, so a rate can exceed that step's. A reaction with no barrier, whose product lies below the bound molecule, is taken straight from the gas, with no wait as that molecule, so its rate is an upper limit. A layer's group that leaves as a molecule counts as lost only once it's in the gas. An H atom that splits off an arriving molecule on a metal is assumed not to return. The rate includes the wait for a molecule, so it can't exceed the collisions, and methods that all reach that limit may still differ on the barrier. Tunnelling, other conformers and a weakly bound molecule's free gliding are left out, so the spread isn't the whole error. These are single steps on an ideal face, and not rates of growth.", "celsius": [250, 400, 550], "pressures_Pa": {"precursor": 10, "inhibitor": 100, "co-reactant": 100}}, "surfaces": {"Mo(110)": {"is": "bare Mo(110)", "work_function_eV": {"r²SCAN+rVV10": 4.74}}, "chlorinated cristobalite": {"is": "α-cristobalite SiO₂(101) with 4.9 Cl per nm²", "slab's_band_edges_from_the_vacuum_eV": {"r²SCAN+rVV10": {"highest_filled": -8.57, "lowest_empty": -1.79}, "HSE06-D3(BJ)": {"highest_filled": -9.26, "lowest_empty": -1.52}}}}, "precursor_on_the_clean_surfaces": {"Mo(110)": {"cell": "1.12 nm², 64 atoms before the gas, 3×3 k-points and 510 eV", "doubts": ["Some of these results are doubtful; see the notes after them."], "whole_molecule": {"held_by": "4 bonds between its Mo and the face's Mo and 8 bonds between its Cl and the face's Mo", "shortest_distances_Å": {"its Mo to the face's Mo": 2.58, "its Cl to the face's Mo": 2.41}, "its_most_stretched_bond": "Mo–Cl, by 16%", "bader_charge_of_the_bound_molecule_e": -1.8, "binding_energy_eV": {"r²SCAN+rVV10": -6.78, "rev-vdW-DF2": -6.31, "optB88-vdW": -6.23, "spread": "0.55 eV (8%)"}, "vibrations": "calculated", "desorption": {"log10_prefactor_per_second_at_400_C": 17.4, "log10_rate_constant_per_second": {"r²SCAN+rVV10": [-46.6, -32.3, -23.3], "rev-vdW-DF2": [-42.0, -28.8, -20.4], "optB88-vdW": [-41.3, -28.2, -19.9], "spread": [5.3, 4.1, 3.4]}}}, "fastest_reaction_by_r²SCAN+rVV10_at_400_C": {"equation": "MoCl₅ → MoCl₄* + Cl*", "doubts": ["Some of these results are doubtful; see the notes after them."], "sort": "scission of its Mo–Cl bond", "bader_charge_of_the_gas's_atoms_at_its_end_e": -2.19, "reaction_energy_eV": {"r²SCAN+rVV10": -7.56, "rev-vdW-DF2": -6.98, "optB88-vdW": -6.85, "spread": "0.71 eV (9%)"}, "vibrations": "calculated", "notes_on_the_results": {"doubts": ["No barrier was found on the path to its product, so its rate is an upper limit."]}}, "notes_on_the_results": {"doubts": ["The search for poses also met a reacted state (MoCl₅ → MoCl₃* + Cl* + Cl*) at about -7.7 eV in r²SCAN+rVV10, below the bound molecule and every product on the surface that is given. No path to it is given, so the molecule may be held more firmly than these values and rates suggest."]}}, "chlorinated cristobalite": {"cell": "1.63 nm², 104 atoms before the gas, 1×1 k-points and 540 eV", "whole_molecule": {"held_by": "no bond or hydrogen bond, going by distances", "shortest_distances_Å": {"its Mo to the face's Cl": 3.36}, "bader_charge_of_the_bound_molecule_e": -0.01, "binding_energy_eV": {"r²SCAN+rVV10": -0.39, "rev-vdW-DF2": -0.32, "optB88-vdW": -0.53, "HSE06-D3(BJ)": -0.54, "spread": "0.22 eV (56%)"}, "vibrations": "calculated", "desorption": {"log10_rate_constant_per_second": {"r²SCAN+rVV10": ["at once", "at once", "at once"], "rev-vdW-DF2": ["at once", "at once", "at once"], "optB88-vdW": [12.9, "at once", "at once"], "HSE06-D3(BJ)": [12.8, "at once", "at once"]}}}, "fastest_reaction_by_r²SCAN+rVV10_at_400_C": {"equation": "MoCl₅ → MoCl₅, which only trades Cl with the face, and is left with no bond to it", "doubts": ["Some of these results are doubtful; see the notes after them."], "sort": "a reaction in which the face's Si–Cl bond parts", "lengths_at_its_top_Å": {"Si–Cl, parting": 2.82, "Cl–Si, forming": 2.24}, "bader_charge_of_the_gas's_atoms_at_its_end_e": -0.33, "reaction_energy_eV": {"r²SCAN+rVV10": -0.37, "rev-vdW-DF2": -0.35, "optB88-vdW": -0.53, "HSE06-D3(BJ)": -0.54, "spread": "0.19 eV (51%)"}, "vibrations": "calculated", "log10_prefactor_per_second_at_400_C": 11.7, "notes_on_the_results": {"doubts": ["By r²SCAN+rVV10 at 400 °C its product mostly falls back, so its rate rests on the assumed further step, and would be higher if that is quicker.", "Its product is a neutral MoCl₅ with no bond to the face, which could desorb. That wasn't calculated, so its rate isn't that of anything's staying, and leaves out any escape before that product falls back."]}}, "other_reactions": [{"equation": "MoCl₅ → MoCl₄* + Cl*, opening one of the face's Si–O bonds", "r²SCAN+rVV10": {"reaction_energy_eV": 1.44}, "notes_on_the_results": {"doubts": ["At 400 °C its product mostly falls back.", "A path with a saddle 0.20 eV lower was passed over, for its poorer product or its other stages."]}}]}}, "inhibitor_on_the_clean_surfaces": {"Mo(110)": {"cell": "1.12 nm², 64 atoms before the gas, 3×3 k-points and 510 eV", "whole_molecule": {"held_by": "2 bonds between its S and the face's Mo", "shortest_distances_Å": {"its S to the face's Mo": 2.42}, "bader_charge_of_the_bound_molecule_e": -0.24, "binding_energy_eV": {"r²SCAN+rVV10": -2.05, "rev-vdW-DF2": -1.85, "optB88-vdW": -1.84, "spread": "0.21 eV (10%)"}, "vibrations": "calculated", "desorption": {"log10_prefactor_per_second_at_400_C": 17.8, "log10_rate_constant_per_second": {"r²SCAN+rVV10": [-0.9, 3.3, 5.9], "rev-vdW-DF2": [1.0, 4.8, 7.1], "optB88-vdW": [1.1, 4.9, 7.2], "spread": [2.0, 1.6, 1.3]}}}, "fastest_reaction_by_r²SCAN+rVV10_at_400_C": {"equation": "BuSH → C₄H₉S* + H*", "sort": "a reaction in which its S–H bond parts", "lengths_at_its_top_Å": {"S–H, parting": 1.41}, "bader_charge_of_the_gas's_atoms_at_its_end_e": -1.1, "reaction_energy_eV": {"r²SCAN+rVV10": -3.77, "rev-vdW-DF2": -3.44, "optB88-vdW": -3.4, "spread": "0.37 eV (10%)"}, "vibrations": "calculated and estimated", "log10_prefactor_per_second_at_400_C": 12.4}, "other_reactions": [{"equation": "BuSH → SBu* + H*, by S–H scission", "r²SCAN+rVV10": {"reaction_energy_eV": -3.78}}, {"equation": "BuSH → C₄H₉S* + H*, by C–H scission", "r²SCAN+rVV10": {"reaction_energy_eV": -2.39}}]}, "chlorinated cristobalite": {"cell": "1.63 nm², 104 atoms before the gas, 1×1 k-points and 540 eV", "whole_molecule": {"held_by": "no bond or hydrogen bond, going by distances", "shortest_distances_Å": {"its S to the face's Cl": 3.44}, "bader_charge_of_the_bound_molecule_e": 0.0, "binding_energy_eV": {"r²SCAN+rVV10": -0.41, "rev-vdW-DF2": -0.37, "optB88-vdW": -0.56, "HSE06-D3(BJ)": -0.48, "ωB97M-V": -0.48, "spread": "0.19 eV (46%)"}, "vibrations": "calculated", "desorption": {"log10_rate_constant_per_second": {"r²SCAN+rVV10": ["at once", "at once", "at once"], "rev-vdW-DF2": ["at once", "at once", "at once"], "optB88-vdW": [12.5, "at once", "at once"], "HSE06-D3(BJ)": ["at once", "at once", "at once"], "ωB97M-V": ["at once", "at once", "at once"]}}}, "fastest_reaction_by_r²SCAN+rVV10_at_400_C": {"equation": "Cl* + BuSH → SBu* + HCl", "sort": "condensation of its S–H with the face's Cl", "lengths_at_its_top_Å": {"Cl–Si, parting": 2.11, "H–S, parting": 1.34, "H–Cl, forming": 2.73, "S–Si, forming": 2.89}, "reaction_energy_with_the_by_product_in_the_gas_eV": {"r²SCAN+rVV10": 0.24, "rev-vdW-DF2": 0.2, "optB88-vdW": 0.12, "HSE06-D3(BJ)": 0.16, "ωB97M-V": 0.21, "spread": "0.12 eV (50%)"}, "desorption_barrier_of_the_by_product_eV": {"r²SCAN+rVV10": 0.33, "rev-vdW-DF2": 0.31, "optB88-vdW": 0.37, "HSE06-D3(BJ)": 0.34, "ωB97M-V": 0.27, "spread": "0.10 eV (30%)"}, "vibrations": "calculated", "log10_prefactor_per_second_at_400_C": 11.5}, "other_reactions": [{"equation": "BuSH → SBu* + H*, by S–H scission, opening one of the face's Si–O bonds", "r²SCAN+rVV10": {"reaction_energy_eV": 0.96}, "notes_on_the_results": {"doubts": ["At 400 °C its product mostly falls back.", "A path with a saddle 0.15 eV lower was passed over, for its poorer product or its other stages."]}}]}}, "inhibitor_layers": {"Mo(110)": {"form": "a layer of C₄H₉S from BuSH, held by S–Mo bonds (BuSH → C₄H₉S* + ½ H₂)", "molecules_in_the_cell": 9, "molecules_per_nm2": 5.9, "height_Å": 7.8, "bonds_to_the_face": {"S–Mo": {"for_each_molecule": 3.0, "mean_Å": 2.52}}, "share_of_the_face_hidden_from_above": 1.0, "widest_opening_from_above_Å": 0.0, "widest_opening_with_one_missing_Å": 0.5, "energy_of_adding_the_first_eV": {"r²SCAN+rVV10": -3.02, "rev-vdW-DF2": -2.81, "optB88-vdW": -2.8, "spread": "0.22 eV (7%)"}, "loss_by_heat": {"equation": "C₄H₉S* → C₄H₉* + S*", "doubts": ["Some of these results are doubtful; see the notes after them."], "reaction_energy_eV": {"r²SCAN+rVV10": -0.21, "rev-vdW-DF2": -0.24, "optB88-vdW": -0.14, "spread": "0.10 eV (48%)"}, "vibrations": "calculated and estimated", "notes_on_the_results": {"doubts": ["By r²SCAN+rVV10 at 400 °C its product mostly falls back, so its rate of crossing is an upper limit on its decomposing by this path.", "In C₄H₉S* → C₄H₉* + S* nothing was followed to the gas. Its products were reached by no joined path, and may still lie far above their lowest places. So the molecule may decompose nearly as fast as it crosses that top.", "Its reaction energy is that of a lower form of the product, to which no way was calculated.", "The layer is crowded, in that its weakest molecule gains 0.7 eV less than a lone one in r²SCAN+rVV10. Any one molecule's loss can relieve that, so a fast loss may only thin the layer."]}}, "loss_by_H₂": {"equation": "C₄H₉S* + H₂ → BuSH + H*", "doubts": ["Some of these results are doubtful; see the notes after them."], "reaction_energy_with_the_by_product_in_the_gas_eV": {"r²SCAN+rVV10": 1.88, "rev-vdW-DF2": 1.78, "optB88-vdW": 2.0, "spread": "0.22 eV (12%)"}, "vibrations": "calculated", "log10_rate_per_molecule_per_second": {"r²SCAN+rVV10": [-10.2, -4.6, -2.1], "rev-vdW-DF2": [-7.8, -3.8, -1.6], "optB88-vdW": [-9.7, -5.4, -2.9], "spread": [2.4, 1.6, 1.3]}, "notes_on_the_results": {"doubts": ["Its saddle is that of one stage of the reaction, and wasn't joined to the reactants and the product, so a higher one may lie on the way.", "The saddle relaxes back to a split H₂, whose energy is known only in r²SCAN+rVV10. The other methods' rates shift that by their median difference in 35 like losses on this face.", "This is of H₂'s binding. No bound state of the whole molecule was found.", "The layer is crowded, in that its weakest molecule gains 0.7 eV less than a lone one in r²SCAN+rVV10. Any one molecule's loss can relieve that, so a fast loss may only thin the layer."]}}}, "chlorinated cristobalite": {"no_layer": "No layer was built, since by r²SCAN+rVV10 the whole molecule leaves within a second even at 100 °C, and no reaction that was found would leave a lasting product within an hour at 1 kPa and up to 400 °C."}}, "precursor_on_a_full_layer": {"Mo(110)": {"note": "These take the layer as given, though r²SCAN+rVV10 doesn't show it to stay at 250 or 400 or 550 °C.", "cell": "1.54 nm², with 214 atoms in the slab and its layer, 2×2 k-points and a cutoff of 510 eV", "doubts": ["Some of these results are doubtful; see the notes after them."], "whole_molecule": {"held_by": "the charge that it has traded with the surface, with no bond or hydrogen bond, going by distances", "shortest_distances_Å": {"its Mo to an inhibitor's H": 2.75}, "height_of_its_Mo_above_the_undisturbed_layer's_highest_heavy_atom_Å": 2.9, "bader_charge_of_the_bound_molecule_e": -0.74, "binding_energy_eV": {"r²SCAN+rVV10": -1.75, "rev-vdW-DF2": -1.33, "optB88-vdW": -1.53, "spread": "0.42 eV (24%)"}, "vibrations": "estimated", "desorption": {"log10_prefactor_per_second_at_400_C": 16.8, "log10_rate_constant_per_second": {"r²SCAN+rVV10": [1.4, 4.8, 7.0], "rev-vdW-DF2": [5.4, 8.0, 9.6], "optB88-vdW": [3.5, 6.5, 8.4], "spread": [4.0, 3.2, 2.6]}}}, "notes_on_the_results": {"doubts": ["The whole precursor binds more strongly once it has entered between the inhibitors, which is listed as a reaction.", "The bound precursor is partly or wholly an ion, with no bond to the face or the layer. Such ions repel, so this binding holds only for about one to a cell, and doesn't show that they would fill the sites. No hybrid checked that transfer of charge, which semilocal functionals tend to overstate."]}}}, "precursor_on_a_layer_with_one_molecule_missing": {"Mo(110)": {"note": "These take the layer as given, though r²SCAN+rVV10 doesn't show it to stay at 250 or 400 or 550 °C.", "cell": "1.54 nm², with 200 atoms in the slab and its layer, 2×2 k-points and a cutoff of 510 eV", "doubts": ["Some of these results are doubtful; see the notes after them."], "not_searched": ["The products of scission of its Mo–Cl bond didn't keep their bonds as DFT relaxed them."], "whole_molecule": {"held_by": "the charge that it has traded with the surface, with no bond or hydrogen bond, going by distances", "shortest_distances_Å": {"its Cl to an inhibitor's H": 2.59}, "height_of_its_Mo_above_the_undisturbed_layer's_highest_heavy_atom_Å": 1.5, "bader_charge_of_the_bound_molecule_e": -0.89, "binding_energy_eV": {"r²SCAN+rVV10": -2.23, "rev-vdW-DF2": -1.7, "optB88-vdW": -1.92, "spread": "0.53 eV (24%)"}, "vibrations": "estimated", "desorption": {"log10_prefactor_per_second_at_400_C": 16.8, "log10_rate_constant_per_second": {"r²SCAN+rVV10": [-3.3, 1.2, 4.1], "rev-vdW-DF2": [1.8, 5.2, 7.3], "optB88-vdW": [-0.2, 3.6, 6.0], "spread": [5.1, 4.0, 3.2]}}}, "fastest_reaction_by_r²SCAN+rVV10_at_400_C": {"doubts": ["Some of these results are doubtful; see the notes after them."], "sort": "an attack at the S that anchors the inhibitor, with a ligand going to the face's Mo", "reaction_energy_eV": {"r²SCAN+rVV10": -4.33, "rev-vdW-DF2": -4.27, "optB88-vdW": -4.29, "spread": "0.06 eV (1%)"}, "vibrations": "estimated", "log10_prefactor_per_second_at_400_C": 12.2, "notes_on_the_results": {"doubts": ["A constrained structure stands in for its transition state, so its rate is rough.", "Its top is a structure with the whole precursor held where its way in between the inhibitors was hardest in the learned potential. That top, and so the barrier, are those of getting in between the inhibitors, and not of the change in bonds.", "The surface without what leaves was built afresh from the undisturbed layer, which gave a lower form than the search's own. No path to that form was searched.", "Other bonds changed too, or an inhibitor was pushed up, and the energies include that."]}}, "notes_on_the_results": {"doubts": ["The whole precursor binds more strongly once it has entered between the inhibitors, which is listed as a reaction.", "The bound precursor is partly or wholly an ion, with no bond to the face or the layer. Such ions repel, so this binding holds only for about one to a cell, and doesn't show that they would fill the sites. No hybrid checked that transfer of charge, which semilocal functionals tend to overstate."]}}}, "comparison": {"about": "These are calculated steps on ideal slabs, and no forecast of whether or where a film grows, even where the methods agree. A rule that we built on such steps called 22 of 50 published cases of selective deposition rightly (44%), where always saying “no selectivity” gets 25. What follows comes from the same states as the rates above. The precursor's uptake is how often an empty site gains it for at least a second. Where the bound molecule stays that long, every collision is assumed to count, less any that a calculated saddle before that state turns back. Otherwise it's the collisions times the chance of its likeliest reaction that leaves its central atom there. It has a range where a product can fall back or carry that atom off, or where the whole molecule, if it ignored its neighbours, would fill most sites but leaves within a second, as the further step that uses that state up takes a second or no time. Where r²SCAN+rVV10 has a by-product leave within that second, its calculated exit is the further step, and gives no range. By our own criterion the inhibitor stays where a lone molecule takes the layer's form within 100 s at 100 Pa, and then can't return to the gas within a second. A form that loses an H to a metal, or an acidic one to a bare metallic nitride's N or a metal's adsorbed O (whose hop to the metal is assumed), stays instead unless it's over 0.2 eV uphill in free energy, with that H adsorbed or gone as H₂ at 0.1 Pa, and always where we lack the H's energy. The layer is then taken to be complete, unless heat removes one of its molecules, or takes one over the top of a scission on a metal (other than a β hydrogen's), within a second, which may only thin it, and the precursor then has no rate. Nor has it where a form that wouldn't last crosses such a top, or loses one of two fragments other than H, sooner than it returns to the gas. Otherwise, where no form stays the surface is taken to be clean, though a few molecules may still break there, and where only another form does, whose layer wasn't calculated, the precursor has no rate. A layer is full by our own cut-off on what a further molecule gains, and a missing molecule's site is as it was before the inhibitor came. Further bonds, cross-links and reactions of a molecule's leftover ligands are left out, and only a few sorts of loss were searched. A form that has given off a by-product is assumed not to return, though on a hydroxylated oxide it might, by taking a neighbouring OH's proton.", "the_inhibitor's_fate": {"Mo(110)": {"r²SCAN+rVV10": ["thins or decomposes", "thins or decomposes", "thins or decomposes"], "rev-vdW-DF2": ["thins or decomposes", "thins or decomposes", "thins or decomposes"], "optB88-vdW": ["thins or decomposes", "thins or decomposes", "thins or decomposes"]}, "chlorinated cristobalite": {"r²SCAN+rVV10": ["reacts too slowly to stay", "reacts too slowly to stay", "reacts too slowly to stay"], "rev-vdW-DF2": ["reacts too slowly to stay", "reacts too slowly to stay", "reacts too slowly to stay"], "optB88-vdW": ["reacts too slowly to stay", "reacts too slowly to stay", "reacts too slowly to stay"], "HSE06-D3(BJ)": ["reacts too slowly to stay", "reacts too slowly to stay", "reacts too slowly to stay"], "ωB97M-V": ["reacts too slowly to stay", "reacts too slowly to stay", "reacts too slowly to stay"]}}, "log10_of_the_precursor's_uptake_on_Mo(110)_over_that_on_chlorinated cristobalite": {"without the inhibitor": {"r²SCAN+rVV10": [33.4, "27.1 to 28.3", "23.0 to 26.1"], "rev-vdW-DF2": [34.0, "27.5 to 29.2", "23.4 to 26.8"], "optB88-vdW": [32.1, "26.0 to 27.6", "22.2 to 25.5"], "spread": [1.9, 1.6, 1.3]}}, "at_400_C": {"without the inhibitor": "By r²SCAN+rVV10, on Mo(110) the precursor binds by 6.8 eV and stays, and is assumed to be taken up at every collision, which is an upper limit, as any barrier on its way in is left out. On chlorinated cristobalite the precursor is taken up by reacting (MoCl₅ → MoCl₄* + Cl*, opening one of the face's Si–O bonds), at under 10^-10 s⁻¹. On chlorinated cristobalite that reaction may have an easier way than the one that is given, so the rate may be too low. Its calculated uptake is at least tenfold faster on Mo(110) by all 3 methods."}}, "run_times": {"about": "Measured hours of all the calculations that this pair draws on, most of which other records share. A card is a GPU.", "programs": ["dft", "dft", "PET-MAD-S 1.6.0", "simple-dftd3 1.7"], "r²SCAN+rVV10": {"core_hours": 1925.76}, "rev-vdW-DF2": {"core_hours": 303.65}, "optB88-vdW": {"core_hours": 260.2}, "HSE06-D3(BJ)": {"core_hours": 62.06}, "ωB97M-V": {"core_hours": 52.51}, "searches, and other runs": {"core_hours": 680.21, "card_hours": 0.2}}}